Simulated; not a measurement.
{"formula": "TlInP2Se6", "space_group": "P-1", "property": "relaxed structure and ground state", "method": {"name": "r²SCAN+D3", "program": "dft", "in_general": "The crystal is relaxed with density functional theory in a plane-wave PAW code, using r²SCAN+D3, with spin. That is r²SCAN, a meta-GGA functional, with the D3(BJ) correction for dispersion forces. DFT starts from a learned potential's guess (PET-MAD or PET-OMat) where that lies near the starting structure, and from the starting structure too where the guess goes far. A few collinear magnetic orders are tried wherever a moment survives, and the relaxation keeps the starting symmetry unless such an order lowers it. All this is at 0 K, for perfectly ordered crystals, without zero-point energy, spin–orbit coupling or a Hubbard U. D3 adds an attraction between pairs of atoms, whose strength goes by their elements and their numbers of neighbours. It is used with Becke–Johnson damping and without its three-body term. D4 has one, but its pair terms differ too, since they depend on charges and have other fitted numbers. In the binding between layers, chains or molecules, that difference outweighed the triples in about half of 38 crystals that we compared. For some elements the pairs' strength can change abruptly with the number of neighbours, which put steps of up to 75 meV per atom in the energies of their measured crystals as we scaled the cells. Such steps turned up with Cr, Mn, Fe, Co, Ni, Ge, Mo, Tc, Ru, Pd, In, Sn, W, Re, Tl and Pb, though seldom with some of them.", "caveats": ["Spin–orbit coupling, which is left out, may narrow this gap. In our tests on 202 insulators with thallium, pooled over methods from PBE and r²SCAN to hybrids and G₀W₀, it took 0.15 eV off the gap in the median, and up to 1.0."]}, "notes": ["The dispersion term of r²SCAN+D3 can change abruptly with an atom's number of neighbours. As we scaled measured crystals' cells, this put steps of up to 5 meV per atom in the energies of some with In, and of up to 6 meV per atom in the energies of some with Tl. We didn't check this crystal or its elements' references for such a step. One could make its cell and energy wrong."], "caution": "Some of these results are doubtful; see the notes after them.", "values": {"volume_Å3_per_atom": 26.78, "density_g_per_cm3": 5.3, "formation_energy_eV_per_atom": -0.379, "band_gap_eV": 1.8, "least_direct_gap_eV": 1.89, "magnetic_order": "none"}, "structure": {"cell": {"a": 6.473, "b": 7.602, "c": 12.193, "alpha": 100.64, "beta": 93.59, "gamma": 113.27}, "sites": [["Tl", "2i", 0.1881, 0.3251, 0.0389], ["In", "2i", 0.2929, 0.0693, 0.5913], ["P", "2i", 0.0694, 0.6564, 0.2965], ["P", "2i", 0.1997, 0.9476, 0.2463], ["Se", "2i", 0.0537, 0.284, 0.538], ["Se", "2i", 0.0936, 0.9794, 0.7745], ["Se", "2i", 0.1992, 0.5558, 0.8304], ["Se", "2i", 0.3291, 0.9145, 0.0905], ["Se", "2i", 0.3587, 0.5784, 0.3164], ["Se", "2i", 0.4683, 0.1573, 0.3897]], "relaxed_in": "r²SCAN+D3", "starting_structure": "a measured one from the Crystallography Open Database", "before_relaxation": {"space_group": "P-1", "cell": {"a": 6.431, "b": 7.5, "c": 12.124, "alpha": 100.55, "beta": 93.74, "gamma": 113.45}, "sites": [["Tl", "2i", 0.1888, 0.3281, 0.0387], ["In", "2i", 0.2938, 0.0696, 0.5937], ["P", "2i", 0.066, 0.6531, 0.2967], ["P", "2i", 0.1999, 0.946, 0.2467], ["Se", "2i", 0.0563, 0.285, 0.5373], ["Se", "2i", 0.0946, 0.9807, 0.7765], ["Se", "2i", 0.2043, 0.5604, 0.8306], ["Se", "2i", 0.329, 0.9095, 0.0897], ["Se", "2i", 0.3573, 0.5744, 0.3171], ["Se", "2i", 0.4689, 0.1586, 0.39]]}}, "measured": ["Measured at 175 K: a = 6.431 Å, b = 7.500 Å, c = 12.124 Å, α = 100.55°, β = 93.74° and γ = 113.45° (McGuire et al., Chemistry of Materials, 2005; COD 4000513). The relaxed volume is 2.8% larger. In the measured cell, the relaxed fractional coordinates put every atom within 0.04 Å of its measured place."], "notes_on_the_results": {"notes": ["Relaxed TlInP₂Se₆: space group P-1, 20 atoms in the primitive cell, 26.78 Å³ per atom, 5.30 g/cm³", "Neighbours: Tl has 8 Se at 3.24 to 3.86 Å [1 more Se at 4.12 Å]. In has 6 Se at 2.71 to 2.85 Å [InSe₆ octahedron, angles 81 to 101°]. P1 and P2 have 3 Se at 2.13 to 2.25 Å and 1 P at 2.25 Å. Se1 and Se6 have 1 P at 2.24 to 2.25 Å and 2 In at 2.76 to 2.85 Å. Se2 has 1 P at 2.19 Å, 1 In at 2.71 Å (P–Se–In 102°) and 2 Tl at 3.60 and 3.61 Å. Se3 has 1 P at 2.13 Å and 3 Tl (1 at 3.33, 1 at 3.38 and 1 at 3.86 Å). Se4 has 1 P at 2.14 Å and 2 Tl at 3.24 and 3.72 Å. Se5 has 1 P at 2.19 Å, 1 In at 2.71 Å (P–Se–In 103°) and 1 Tl at 3.44 Å. The shortest Tl–P distance is 3.85 Å and In–In 3.92 Å.", "DFT ends in this structure both from the starting structure and from a learned potential's guess.", "Formation energy: −0.379 eV per atom, from hcp Tl (space group P6_3/mmc), fcc In (space group Fm-3m, not its usual form), black P (space group Cmce; measured enthalpies usually start from red P or else from white P, which lies higher) and trigonal Se (space group P3_121).", "Magnetism: no moments survive from a start with parallel spins.", "Band gap (r²SCAN+D3): 1.80 eV, indirect, from a point near k = (−0.43, 0.38, 0.48) to a point near k = (0, −0.09, 0.39). The least direct gap is 1.89 eV, at a point near k = (−0.47, 0.36, 0.39). Spin–orbit coupling, which is left out, may narrow this gap. In our tests on 202 insulators with thallium, pooled over methods from PBE and r²SCAN to hybrids and G₀W₀, it took 0.15 eV off the gap in the median, and up to 1.0. Here k is in the reciprocal axes of the conventional cell."], "on_the_method": {"caveats": ["D3's coefficients change steeply with this crystal's size, which may have given it a false cell, energy, modulus or magnetic order."]}}, "run_times": {"this_calculation": ["r²SCAN+D3 single point, 2 runs (20 atoms, 18 k-points, spin-polarised): 31 to 32 s each on 16 vCPUs (Intel Xeon).", "r²SCAN+D3 relaxation, 4 runs (20 atoms): from 9 s (18 k-points, 5 steps) to 19 s (90 k-points, 2 steps) on 16 vCPUs (AMD EPYC), summing to 60 s.", "r²SCAN+D3 single point with band energies, 3 runs (20 atoms, 18 k-points): from 20 s (bands at 88 k-points) to 74 s (bands at 90 k-points) on 16 vCPUs, summing to 2.0 min.", "s-dftd3, D3 dispersion energies at several volumes (20 atoms): 2 s on 4 vCPUs (Intel Xeon).", "Together these used 65 vCPU-minutes."]}}